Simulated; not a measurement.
{"what": "the Al 2p and O 1s XPS lines at a defect", "defect": "a vacancy of O", "place": "3.8 Å from the electrode's outer plane at interface 2, in the amorphous Al₂O₃", "stack": "amorphous Al₂O₃ between TiN(001) electrodes with 5.2 more O per nm²", "series": ["XPS lines: A vacancy of O, in a stack of amorphous Al₂O₃ between TiN(001) electrodes with 5.2 more O per nm², by its depth"], "model": "The clean cell has 312 atoms and an area of 116 Å², with sides of 10.8 and 10.8 Å. It repeats the electrode and the oxide with no vacuum, so it's a shorted capacitor with two interfaces, whose outer planes of metal are 18.9 Å apart. The electrode is 5 atomic planes of rock-salt TiN(001). It has r²SCAN's lattice. The oxide has 6 O atoms beyond its formula for each interface. So thin a glass lies partly in layers along the electrodes. The learned potential PET-MAD melted the oxide and cooled it over 19 ps to its bulk's density, with springs that kept the electrode whole and the layers from mixing. r²SCAN took the lowest of 3 such stacks, tried 14 local disturbances on it (none of the last round lowered it by over 0.06 eV), and relaxed its atoms and period. It is one model, and a real interface has many structures. A barrier comes from a straight line through the oxide's inner potentials, extended towards the metal, though in a glass they can bend. ", "method": "XPS binding energies by ΔSCF in VASP 6.6.1, with plane waves to 420 eV and PAW potentials, in the meta-GGA r²SCAN, the meta-GGA LAK and the GGA PBEsol, each self-consistent. A binding energy is the total energy with one core electron taken from one atom, less the ground state's, with the atoms held. The valence electrons relax about the hole. The hole is spherical and has no spin, and the other core electrons are frozen, so there are no multiplets, spin–orbit splittings, satellites or widths. The structures were relaxed beforehand in our DFT code's r²SCAN. The runs have the one k-point (¼, ¼, 0), 0.2 eV of Gaussian smearing and no spin. The electron goes to the Fermi level, so the cell stays neutral. The hole's periodic images are removed by this study's own model of a Gaussian charge between grounded plates, with the oxide's calculated optical permittivity. The metal's electrons screen the hole, partly on its own atom, whose gain is counted in the bands within about 1 eV of the Fermi level. Holes are made only in the metal and within about 5.5 Å of it, since in so small a cell a further one and its images can pull the oxide's conduction band down to the Fermi level. The defect has the lowest form that a search found near its site, from starts that were built by rule or proposed by learned potentials. It's named as it was built, and its bonds show what it became. Only a few of the added and near atoms have a hole. Most near ones were picked for a bond to an added atom or for the largest change of their potential in our DFT code, so they aren't typical. The Fermi level sets its charge. Its own images are removed by that model too, with the static permittivity and a charge that is fitted to the far atoms' levels. The PAW files are Al_GW, N, O and Ti_sv. Where mixing didn't settle, a run went on by direct minimisation, and any error from FEXCP is that first try's.", "known_errors": "Against measurements, this study's HSE06 values (r²SCAN's at metals) were off on average by 0.32 eV (28.4%) in 55 shifts of atoms at interfaces or defects (with the right sign in 50 of the 51 of 0.3 eV or more), 0.33 eV (12.1%) in 16 shifts between layers (with the right sign in 16 of the 16 of 0.3 eV or more) and 0.42 eV (42% of a typical shift of 1 eV) in 38 lines counted from another element's or from a metal's Fermi level. Our marks are 25% with nine right signs in ten for each of the first two groups, and 0.5 eV for the third. By those, the first misses. Without GeO₂'s values, whose miss led us to change Ge's PAW file, the first group was 0.29 eV (26.6%) off, and the first misses. 49 more measured values have no calculated one. A measured peak's assignment to a bonding is itself often inferred, and some were measured on another shell, as Ga's and Ge's 3d. Of the shifts in the first two groups, O's 12 were 0.50 eV (32.1%) off. As a test of the frozen core, HSE06's shifts between gas molecules were set against all-electron ΔSCF in PySCF: Al 2p was, on average over 2 shifts, 0.15 eV (12%) off; O 1s was, on average over 15 shifts, 0.02 eV (1%) off. The oxide's binding energies include this model's interface dipole, and are probably too high: against 18 measurements, such stacks' barriers for electrons in our DFT code's HSE06 were 0.8 eV off on average (25%) with oxidised interfaces and 1.3 eV (42%) with stoichiometric ones, mostly too low. In r²SCAN, in two stacks on Ru, a 4 × 4 mesh of k-points lowered the metal's line by 0.12 to 0.13 eV, which can be most of a metal atom's shift, and six of the oxide's by up to 0.06 eV (6% of a shift of 1 eV). In four stacks, twice the area moved eight of the oxide's lines by −0.07 to +0.12 eV. It raised most those whose hole draws part of an electron into the oxide, as happens where the barrier is low. ", "conventions": "A shift is positive where the binding energy is higher, and counts from a layer's mean line in the clean stack: Al 2p and O 1s from that of the amorphous Al₂O₃. A mean line is that of the layer's regular inner atoms, with their mean initial state and the mean screening of up to three of them. In the oxide they are those 3 to 5.5 Å from the metal, which screens them more than it would a thick film, and so unevenly that this zero is uncertain by a few tenths of an eV. A shift's initial-state part is that of the core's Kohn–Sham level in the ground state, and its final-state part is the rest, which comes from how the hole is screened. Each binding energy is calculated as a difference from the same line in a gas, and put on an absolute scale by the measured Al 2p at 79.33 eV in Al(C₅H₇O₂)₃ (as given in Schaaf, Lawrence Berkeley Laboratory preprint LBL-4176, 1975, on an old scale that is probably about 0.2 eV low) and O 1s at 539.9 eV in H₂O (as given in Huang, J. Chem. Theory Comput., 20, 7990, 2024). A shift uses no measured value. Bader charges are our DFT code's, in r²SCAN, without the hole. Atoms keep their numbers in the clean stack. A depth counts from the plane that divides two layers, which an interface's own atoms can lie on either side of. Added atoms follow the last. A change is an atom's binding energy with the defect, less its own in the clean stack. Places in Å count from the defect's centre, with z across the layers.", "mean_lines_of_the_clean_stack": [{"line": "Al 2p", "layer": "amorphous Al₂O₃", "inner_atoms": 20, "of_which_a_hole_counts_in_the_mean": 3, "shift_eV": "the zero", "Al 2p binding energy from the Fermi level, eV": {"r²SCAN": 74.41, "LAK": 74.45, "PBEsol": 74.41}, "standard_deviation_of_their_initial_state_shifts_in_PBEsol_eV": 0.33, "part of the line that is screening by the other layers, in the continuum model, eV": -0.52}, {"line": "O 1s", "layer": "amorphous Al₂O₃", "inner_atoms": 29, "of_which_a_hole_counts_in_the_mean": 3, "shift_eV": "the zero", "O 1s binding energy from the Fermi level, eV": {"r²SCAN": 530.75, "LAK": 530.79, "PBEsol": 530.82}, "standard_deviation_of_their_initial_state_shifts_in_PBEsol_eV": 0.58, "part of the line that is screening by the other layers, in the continuum model, eV": -0.48}], "the_same_atoms_in_the_clean_stack": [{"atom": "Al184", "place": "4.7 Å into the amorphous Al₂O₃ from the electrode's outer plane at interface 2", "bonds_angstrom": {"O200": 1.758, "O170": 1.759, "O214": 1.78, "O247": 1.786}, "bader_charge": 2.58, "Al 2p shift, eV": {"r²SCAN": 0.2, "LAK": 0.19, "PBEsol": 0.2}, "parts_of_PBEsol's_shift_eV": {"initial_state": 0.04, "final_state": 0.16}, "Al 2p binding energy from the Fermi level, eV": {"r²SCAN": 74.6, "LAK": 74.63, "PBEsol": 74.61}, "its_gain_of_electrons_with_the_hole_in_r²SCAN": 0.0}, {"atom": "O188", "place": "4.2 Å into the amorphous Al₂O₃ from the electrode's outer plane at interface 2", "bonds_angstrom": {"Al234": 1.789, "Al142": 1.794, "Al274": 1.807}, "bond_angles_degrees": [111, 112, 126], "bader_charge": -1.72, "O 1s shift, eV": {"r²SCAN": 0.22, "LAK": 0.2, "PBEsol": 0.22}, "parts_of_PBEsol's_shift_eV": {"initial_state": 0.03, "final_state": 0.19}, "O 1s binding energy from the Fermi level, eV": {"r²SCAN": 530.97, "LAK": 530.99, "PBEsol": 531.05}, "its_gain_of_electrons_with_the_hole_in_r²SCAN": 0.0}], "with_the_defect": [{"place": "3.8 Å into the amorphous Al₂O₃ from the electrode's outer plane at interface 2", "new_bonds_angstrom": {"Al184–O216": 1.92, "Al234–O285": 1.82, "Al257–O310": 2.07, "Al280–O297": 2.09}, "broken_bonds_angstrom": {"O183–Al234": 3.21, "Al235–O278": 2.68}, "atoms_with_a_hole": [{"atom": "Al184", "which": "2.7 Å from the defect's centre", "place": "5.3 Å into the amorphous Al₂O₃ from the electrode's outer plane at interface 2", "bonds_angstrom": {"O214": 1.72, "O170": 1.731, "O247": 1.739, "O216": 1.917}, "bader_charge": 2.56, "Al 2p shift, eV": {"r²SCAN": 0.82, "LAK": 0.81, "PBEsol": 0.73}, "parts_of_PBEsol's_shift_eV": {"initial_state": 0.59, "final_state": 0.14}, "Al 2p binding energy from the Fermi level, eV": {"r²SCAN": 75.22, "LAK": 75.26, "PBEsol": 75.14}, "its_gain_of_electrons_with_the_hole_in_r²SCAN": 0.04, "change_eV": {"r²SCAN": 0.62, "LAK": 0.62, "PBEsol": 0.53}, "parts_of_PBEsol's_change_eV": {"initial_state": 0.55, "final_state": -0.02}}, {"atom": "O188", "which": "2.4 Å from the defect's centre", "place": "4.1 Å into the amorphous Al₂O₃ from the electrode's outer plane at interface 2", "bonds_angstrom": {"Al234": 1.775, "Al142": 1.816, "Al274": 1.897}, "bond_angles_degrees": [110, 122, 124], "bader_charge": -1.73, "O 1s shift, eV": {"r²SCAN": 0.9, "LAK": 0.91, "PBEsol": 0.84}, "parts_of_PBEsol's_shift_eV": {"initial_state": 0.82, "final_state": 0.02}, "O 1s binding energy from the Fermi level, eV": {"r²SCAN": 531.65, "LAK": 531.7, "PBEsol": 531.66}, "its_gain_of_electrons_with_the_hole_in_r²SCAN": 0.0, "change_eV": {"r²SCAN": 0.68, "LAK": 0.71, "PBEsol": 0.61}, "parts_of_PBEsol's_change_eV": {"initial_state": 0.8, "final_state": -0.19}}], "near_atoms_angstrom": {"Al191": [-0.37, -0.05, 2.06], "O188": [-1.63, -1.77, -0.34], "O210": [1.45, 0.09, 1.96], "O247": [1.53, 0.36, -2.11], "O182": [-0.79, 1.75, 1.89], "O292": [0.09, -1.94, 1.87], "Al184": [1.16, 1.96, -1.53], "O183": [2.07, -1.87, -0.07], "O296": [-2.49, 1.25, -0.21], "Al142": [-2.75, -0.48, 0.27], "O199": [-2.14, -0.48, 1.91], "O170": [-0.52, 2.39, -1.63], "Al241": [2.64, -0.68, -1.19], "Al293": [-1.94, 1.42, -1.9], "Al234": [-0.85, -2.94, 0.74], "Al137": [2.02, -1.68, 1.74], "O145": [-2.29, -0.24, -2.43]}, "PBEsol's initial-state changes of the near atoms' lines, with no hole, eV": {"Al191 2p": 0.37, "O188 1s": 0.8, "O210 1s": 0.1, "O247 1s": 0.51, "O182 1s": 0.06, "O292 1s": 0.41, "Al184 2p": 0.55, "O183 1s": -0.94, "O296 1s": 0.36, "Al142 2p": 0.09, "O199 1s": 0.15, "O170 1s": 0.32, "Al241 2p": -0.33, "Al293 2p": 0.21, "Al234 2p": -0.15, "Al137 2p": -0.15, "O145 1s": 0.16}}], "agreement_of_the_functionals_on_the_changes": {"margin": 0.1, "all methods": {"on_each_atom's_sign": {"agree": 2, "disagree": 0}, "on_each_pair's_order": {"agree": 0, "disagree": 0, "too_close_to_tell": 1}}, "LAK against r²SCAN": {"on_each_atom's_sign": {"agree": 2, "disagree": 0}, "on_each_pair's_order": {"agree": 0, "disagree": 0, "too_close_to_tell": 1}, "mean_difference": 0.015, "mean_absolute_difference_as_percent_of_the_mean_size": 2.3, "mean_absolute_difference_in_changes_between_atoms_as_percent_of_their_mean_size": null}, "PBEsol against r²SCAN": {"on_each_atom's_sign": {"agree": 2, "disagree": 0}, "on_each_pair's_order": {"agree": 0, "disagree": 0, "too_close_to_tell": 1}, "mean_difference": -0.08, "mean_absolute_difference_as_percent_of_the_mean_size": 12.3, "mean_absolute_difference_in_changes_between_atoms_as_percent_of_their_mean_size": null}}, "median minutes for one hole on 32 CPUs, with each functional starting from the last one's orbitals": {"PBEsol": 11.4, "r²SCAN": 7.6, "LAK": 5.1}, "run_times": ["single points of the ground state in VASP, in PBEsol, then r²SCAN, then LAK, 2 runs (311 to 312 atoms): 1,322 to 1,337 s each on 32 vCPUs (AMD EPYC).", "single points with a core hole in VASP, in PBEsol, then r²SCAN, then LAK, 10 runs (311 to 312 atoms): 826 to 2,021 s each on 32 vCPUs (AMD EPYC, Intel Xeon)."]}